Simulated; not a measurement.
{"formula": "Ba2Sr2Sn15", "space_group": "R-3m", "property": "optical response and colour of a metal", "method": {"name": "r²SCAN", "program": "dft", "known_error": "In our tests on 21 metals, its reflectance near 633 nm missed the measured one by 4 percentage points in the median, but by 19 to 28 in copper, TiN and AuAl₂, and in an earlier test by 38 in VN."}, "notes": ["The spectrum is that of independent particles, without local fields or spin–orbit coupling. The free electrons' damping isn't calculated, but taken as 0.1 eV. The transitions between bands are smeared by 0.1 eV, and their lifetimes, which would smooth peaks and dips, are left out.", "A reflectance is a flat surface's at normal incidence, and the colour is that of its mirror reflection in daylight. They and ε are means over polarisations. The film is free-standing and has that mean ε, and the sunlight is AM1.5G. The sphere is far smaller than the wavelength, and a value for a range is a mean over photon energy.", "The lowest plasmon is taken as the first energy at which ε₁ rises through zero with an ε₂ under 2, or under 5 if that zero is sharp. The strongest peak of energy loss can lie far higher. Over 8 eV ε₁ often grazes zero, so the plasmon can be many eV wide, and another zero could have counted. Its energy hasn't been tested against measurement.", "The remaining notes are on the crystal's structure and ground state.", "r²SCAN puts grey tin, the reference for Sn, about 0.1 eV per atom too far below white tin, the metal (against the real difference in Mehl et al., arXiv:2010.07168). So a metal's formation energy can be about 0.1 eV too high for each Sn atom, as our fit to measured intermetallics also finds, with a wide scatter. That changes its energy above the hull only where elemental Sn is a competing phase."], "values": {"unscreened_plasma_energy_of_free_electrons_eV": 3.14, "least_unscreened_plasma_energy_over_polarisations_eV": 3.03, "polarisation_of_plasmon_and_onset": "along c", "lowest_plasmon_eV": 11.96, "interband_onset_eV": null, "reflectance_percent": {"450 nm": 68, "550 nm": 69, "633 nm": 67, "650 nm": 66}, "permittivity_at_633_nm": {"ε1": -10, "ε2": 29}, "interband_ε2": {"0.5 eV": 114, "0.75 eV": 71, "1 eV": 55, "1.25 eV": 39, "1.5 eV": 33, "2 eV": 29, "3 eV": 13, "5 eV": 3.7}, "plasmonic_quality_−ε1/ε2_at_633_nm": 0.36, "colour_CIELAB": {"L*": 86, "a*": -1, "b*": 0, "C*": 1}, "sunlight_absorbed_by_an_opaque_piece_percent": 30, "daylight_through_a_10_nm_film_percent": 15, "width_of_hyperbolic_range_eV": 0.0, "absorption_of_a_small_sphere_in_water_um2_per_um3": {"400 to 700 nm": 11, "700 to 1350 nm": 3.7}, "mean_interband_ε2_from_800_to_2500_nm": 57}, "structure": {"cell": {"a": 10.505, "c": 18.585}, "sites": [["Ba", "6c", 0, 0, 0.3494], ["Sr", "6c", 0, 0, 0.105], ["Sn", "9d", 0.5, 0, 0.5], ["Sn", "18f", 0.2904, 0, 0], ["Sn", "18h", 0.1646, 0.8354, 0.4608]], "relaxed_in": "r²SCAN", "starting_structure": "a calculated one from the Alexandria database"}, "ground_state": {"method": "r²SCAN", "program": "dft", "energy_above_hull_meV_per_atom": 160, "magnetic_order": "none"}, "notes_on_the_results": {"notes": ["The free electrons' plasma energy is 3.14 eV (3.0 across c and 3.4 along c). The plasmon is given for light polarised along c, where the crystal conducts best. With the transitions between bands, the lowest plasmon lies at 11.96 eV, where that polarisation's ε₁ rises through zero and ε₂, with the free electrons' part, is 0.38.", "For light polarised along c, the ε₂ of the transitions between bands is already over 1 at 0.3 eV, the lowest energy that is looked at, so no onset is given. A clear window, in which it stays under 1 just above the plasmon, is looked for only where the plasmon lies under 5 eV.", "At 633 nm, depending on the polarisation, it reflects 66% across c and 68% along c, a contrast of 2 points.", "The absorption of a small sphere of it in water has no strong, clear peak between 0.5 and 5 eV, but rises to 131 μm² per μm³ by 5 eV. The sphere's plasmon needs ε₁ near −3.5 and a small ε₂."]}, "run_times": {"this_property": ["r²SCAN single point with independent-particle optics (19 atoms, 5×5×5 k-mesh, 306 bands, k·p interpolation between the k-points): 2.8 min on 16 vCPUs (Intel Xeon)."]}}